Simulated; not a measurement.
{"formula": "Ba4PtTi2O10", "space_group": "Cmce", "property": "refractive index and optical absorption", "method": {"name": "r²SCAN by independent particles, moved to HSE06's gap, without excitons, local fields, phonons or spin–orbit coupling", "program": "dft", "known_error": "In our tests on 54 crystals with direct gaps over 1.2 eV, it missed the refractive index measured below the gap by 3% on average, while Abbe numbers were about a quarter too high, and absorption near the edge was often only half the measured."}, "notes": ["If p, d or f levels of Pt form a band edge, spin–orbit coupling mixes them, which can brighten a weak or forbidden transition, though not one that parity forbids, and can shrink the spread between polarisations.", "If this gap lies between the filled and the empty d levels of Pt, excitations within that shell can absorb light far below it.", "The onsets share the error of HSE06's gap. We have no test on such crystals, and in our tests on nine compounds of Pd, Pt or Ir without moments, none an oxide, fluoride or chloride, HSE06 missed the measured gap by 0.3 eV on average, either way.", "Coordinates of k are in the reciprocal axes of the conventional cell.", "The remaining notes are on the crystal's structure and ground state.", "In our tests on compounds of Rh, Ir, Pd, Pt or Au with oxygen or a halogen, the gap in r²SCAN was typically 30 to 50% narrower than HSE06's, which may itself be too wide.", "With spin–orbit coupling a gap in r²SCAN is usually too narrow, so it needn't be nearer the real one than the gap without."], "caution": "Some of these results are doubtful; see the notes after them.", "structure": {"cell": {"a": 5.786, "b": 13.403, "c": 13.134}, "sites": [["Ba", "8f", 0, 0.0306, 0.3593], ["Ba", "8f", 0, 0.2346, 0.1049], ["Pt", "4a", 0, 0, 0], ["Ti", "8f", 0, 0.1368, 0.8444], ["O", "8e", 0.25, 0.3767, 0.25], ["O", "8f", 0, 0.0352, 0.151], ["O", "8f", 0, 0.2302, 0.351], ["O", "16g", 0.2251, 0.1095, 0.9615]], "relaxed_in": "r²SCAN", "starting_structure": "a calculated one from the Materials Project"}, "values": {"refractive_index_at_long_wavelengths": 2.1, "electronic_permittivity": 4.42, "refractive_index_at_589_nm": 2.16, "refractive_index_at_589_nm_by_polarisation": {"along a": 2.11, "along b": 2.2, "along c": 2.17}, "birefringence_at_long_wavelengths": 0.079, "birefringence_at_589_nm": 0.086, "abbe_number": 27, "onset_of_direct_absorption_at_1_per_μm_eV": 3.89, "onset_above_band_gap_eV": 0.19, "onset_of_direct_absorption_at_10_per_μm_eV": 4.8, "direct_absorption_at_589_nm_per_μm": 0, "efficiency_of_an_ideal_solar_cell_0.5_μm_thick_by_direct_absorption_percent": 0.2}, "ground_state": {"method": "r²SCAN", "program": "dft", "energy_above_hull_meV_per_atom": 0, "magnetic_order": "none"}, "notes_on_the_results": {"notes": ["Every transition is moved up by 1.28 eV, which makes the least direct gap 3.72 eV, as in HSE06. That is also its band gap, to within 0.02 eV.", "The transition across r²SCAN's least direct gap, at the zone-boundary point k = (0, 1, 0), is forbidden or nearly so: its Kane energy 2|p|²/m is under 0.01 eV. The first transition at that point whose mean Kane energy is 1 eV or more lies 1.57 eV higher.", "Some polarisation reaches 1 per μm at 3.83 eV, and at 3.95 eV all of them do, a spread of 0.12 eV. By axis, it is first reached at 3.83 eV along a, 3.95 eV along b and 3.90 eV along c.", "Up to 11 eV, the mean ε₂, smoothed, has peaks of 5.3 at 6.7 eV, 5.1 at 8.0 eV and 4.9 at 9.5 eV.", "Spin–orbit coupling, which is left out, narrows the least direct gap by 0.11 eV, and may move the onsets by as much.", "The remaining notes are on the crystal's structure and ground state.", "The ground state's band edges weren't searched for again with spin–orbit coupling, so its gap with that may be too wide."]}, "run_times": {"this_property": ["HSE06 single point with band energies (34 atoms, 24 k-points, bands at 1 k-point): 38 s on 32 vCPUs (AMD EPYC).", "r²SCAN single point with independent-particle optics, 2 runs (34 atoms, 48 k-points): 21 s (1 k-point for the optics, 120 empty bands) and 9.2 min (177 empty bands) on 16 vCPUs (AMD EPYC).", "Together these used 2.9 vCPU-hours."]}}